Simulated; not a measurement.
{"formula": "MgFeCr4O8", "space_group": "Cm", "property": "band gap and magnetic moments under pressure", "method": {"name": "r²SCAN+U (U = 2.5 eV on Fe and 1 eV on Cr), from cells of slightly less and more volume with the shape and atoms relaxed, at 0 K", "program": "dft", "known_error": "In our tests of r²SCAN on nine mostly stiff crystals without moments, the gap's dE/d ln V was on average 1.0 eV from the measured one and its dE/dP 7 meV per GPa, though a soft crystal's error per GPa can be many times that, and those tests say nothing of a magnet's slopes."}, "notes": ["The remaining notes are on the crystal's structure and ground state.", "In our tests on oxides, the gap in r²SCAN with a U missed measured ones by 0.5 eV on average, and was about as often too wide as too narrow.", "r²SCAN+U can choose the wrong magnetic order, or give one to a crystal that really has none.", "With a U, an order of the d orbitals can distort a crystal far more than it really does."], "caution": "Some of these results are doubtful; see the notes after them.", "values": {"gap_slope_with_pressure_meV_per_GPa": -1.3, "gap_slope_with_log_volume_eV": 0.24, "least_direct_gap_slope_with_log_volume_eV": 0.22, "log_moment_slope_with_log_volume": 0.2, "hydrostatic_bulk_modulus_GPa": 190}, "structure": {"cell": {"a": 10.237, "b": 5.92, "c": 5.873, "beta": 124.46}, "sites": [["Mg", "2a", 0, 0, 0], ["Fe", "2a", 0.2491, 0, 0.7506], ["Cr", "2a", 0.6253, 0, 0.3752], ["Cr", "2a", 0.6247, 0, 0.8755], ["Cr", "4b", 0.3741, 0.2502, 0.3749], ["O", "2a", 0.3888, 0, 0.1626], ["O", "2a", 0.3892, 0, 0.616], ["O", "2a", 0.8613, 0, 0.1341], ["O", "2a", 0.8624, 0, 0.5922], ["O", "4b", 0.1098, 0.2729, 0.611], ["O", "4b", 0.137, 0.2706, 0.1373]], "relaxed_in": "r²SCAN+U (U = 2.5 eV on Fe and 1 eV on Cr)", "starting_structure": "a calculated one from the Materials Project"}, "ground_state": {"method": "r²SCAN+U", "program": "dft", "energy_above_hull_meV_per_atom": 2, "band_gap_eV": 2.07, "magnetic_order": "ferrimagnetic", "kind_of_order_is_decided_in_this_method": false}, "notes_on_the_results": {"notes": ["With 2% less and more volume (steps of 0.02 in ln V), and the shape and atoms relaxed, in the same magnetic order, the pressure changes by +3.96 and −3.64 GPa, which is a bulk modulus of 190 GPa. Each 1% of volume changes a by 0.34%, b by 0.34% and c by 0.38%, and the angles too.", "The r²SCAN+U gap changes by −4 meV when squeezed and by +5 meV when stretched, so dE/d ln V is 0.24 eV and dE/dP is −1.3 meV per GPa.", "The gap stays direct, so the least direct gap has nearly the same slope.", "The integral of the spin density's size, which is 1.14 μB per atom, changes by −0.40% when squeezed and by +0.40% when stretched, so d ln m/d ln V is 0.20. The net moment doesn't change.", "A slope of under 1 eV in the volume is within the method's error, so even its sign is unsure.", "The remaining notes are on the crystal's structure and ground state.", "The crystal's structure is within 0.1 Å of space group F-43m.", "The crystal's relaxation began in space group F-43m with 14 atoms in the primitive cell, and didn't keep that symmetry.", "The magnetic order is undecided, since the lowest states are too close to rank with confidence.", "The gap depends on the order: in r²SCAN+U and on the same k-points, another state, with opposed spins and no net moment, has a gap that is 0.25 eV wider.", "The magnetic order is in doubt, since the runs that ranked the orders may have filled the orbitals differently."]}, "run_times": {"this_property": ["r²SCAN+U relaxation in a fixed cell, 7 runs (14 atoms, 294 k-points, spin-polarised): from 24 s (1 step) to 95 s (5 steps) on 16 vCPUs (AMD EPYC), summing to 6.3 min.", "r²SCAN+U single point with band energies, 3 runs (14 atoms, 294 k-points, bands at 76 k-points, spin-polarised): 26 to 33 s each on 16 vCPUs (AMD EPYC), summing to 86 s.", "Together these used 2.1 vCPU-hours."]}}